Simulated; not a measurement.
{"formula": "Mg3HgBr8", "space_group": "R-3m", "property": "effective masses", "method": {"name": "r²SCAN+rVV10 without spin–orbit coupling or phonons, as the bare bands' conductivity masses, averaged over each edge's carriers at 300 K", "program": "The DFT code and BoltzTraP2 26.3.1", "known_error": "In our tests against HSE06 with spin–orbit coupling, r²SCAN's mean masses were 8% off for the electrons of 12 semiconductors and 13% off for the holes of nine, which were mostly too light."}, "notes": ["A carrier's mass is the harmonic mean over directions.", "The distance to the next band is the least at one k-point, among the states within 0.1 eV of the edge.", "Spin–orbit coupling on its heavy atoms can change the masses markedly.", "Coordinates of k are in the reciprocal axes of the conventional cell.", "The remaining notes are on the crystal's structure and ground state.", "The gap of a halide in r²SCAN+rVV10 is typically 25 to 35% too narrow, by our tests."], "values": {"electron_mass_mₑ": 0.38, "electron_masses_by_direction_mₑ": {"in the ab plane": 0.33, "along c": 0.53}, "electron_density_of_states_mass_mₑ": 0.37, "effective_density_of_conduction_states_at_300_K_per_cm3": 5.7e+18, "conduction_bottom_at": "Γ", "distance_to_the_next_conduction_band_eV": 2.57, "hole_mass_mₑ": 1.6, "hole_masses_by_direction_mₑ": {"in the ab plane": 1.4, "along c": 2.2}, "hole_density_of_states_mass_mₑ": 6.3, "effective_density_of_valence_states_at_300_K_per_cm3": 3.9e+20, "valence_top_at": "zone-boundary point k = (0, 0.5, 1)", "distance_to_the_next_valence_band_eV": 0.0}, "structure": {"cell": {"a": 7.774, "c": 18.873}, "sites": [["Mg", "9d", 0.5, 0, 0.5], ["Hg", "3b", 0, 0, 0.5], ["Br", "6c", 0, 0, 0.2459], ["Br", "18h", 0.1597, 0.8403, 0.0854]], "relaxed_in": "r²SCAN+rVV10", "starting_structure": "a calculated one from the Alexandria database"}, "ground_state": {"method": "r²SCAN+rVV10", "program": "dft", "energy_above_hull_meV_per_atom": 16, "magnetic_order": "none"}, "notes_on_the_results": {"notes": ["The remaining notes are on the crystal's structure and ground state.", "The crystal's relaxation began in space group C2/m with 12 atoms in the primitive cell, and ended within 0.03 Å of the higher symmetry of space group R-3m."]}, "run_times": {"this_property": ["r²SCAN+rVV10 single point with band energies, 6 runs (12 atoms, 3×3×3 k-mesh): from 6 s (bands at 50 k-points) to 19 s (bands at 294 k-points) on 16 vCPUs (Intel Xeon), summing to 74 s.", "BoltzTraP2, band interpolation and Boltzmann transport (12 atoms, 4 bands, 692 irreducible k-points): 26 s on 4 vCPUs (AMD EPYC).", "Together these used 21 vCPU-minutes."]}}